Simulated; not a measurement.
{"material": "monolayer α-In₂Se₃ (tetrahedral In down) on ZrC(100)", "family": "contacts to monolayer semiconductors", "design": {"channel": "tetra-down-In2Se3", "contact": "ZrC", "face": null}, "system": "monolayer α-In₂Se₃ (tetrahedral In down) on ZrC(100)", "channel": "α-In₂Se₃ (tetrahedral In down)", "contact": "ZrC", "contact_structure": "rock salt", "contact_face": "(100)", "method": "One unstrained sheet on a slab of the contact, relaxed in r²SCAN+rVV10 by our DFT code, with 0.1 eV of Gaussian smearing, from a structure that the learned potential PET-MAD had chosen and relaxed. The free sheet's HSE06 band edges, with spin–orbit shifts from r²SCAN in VASP, are placed by the electrostatic potential at the sheet's innermost atoms. The values are the cells' weighted mean.", "check_against_measurements": {"summary": "Against published spectra of 18 monolayers on clean conductors (such as those of Bruix et al.), hole barriers were 0.20 eV off (root mean square, and 0.64 at worst), and the change from one channel to another 0.13 eV off, while three monolayer transistors' electron barriers (Xing et al. and Liu et al.) were 0.16 to 0.63 eV under the calculated ones. The change from one contact to another is much less sure: in those spectra it was 0.23 eV off, no better than predicting no change (0.20), and in devices, mostly of thicker flakes that were calculated as one sheet, it was 0.34 eV off against 0.42, a gain that rests on one laboratory's series, with only 5 of 14 large calculated changes measured at half their size or more. One more measured contact gave no result, as its relaxation didn't settle. A later comparison, with one spectrum each of MoSSe, WSSe, PtTe₂, phosphorene, arsenene and PbI₂ (such as that of Sakano et al.), was worse: their hole barriers were 0.38 eV off (0.73 for phosphorene), and a change of channel 0.41 eV, against 0.73 for predicting none. Beyond those, only the dichalcogenides of Mo and W, PtSe₂, InSe and GaSe were compared. The other properties, the metallic compounds and most of the other contacts weren't.", "properties": {"electron barrier": {"bar": "missed, with an error of 0.23 eV in a change of contact in spectra, against 0.20 for predicting no change, though it met the bar in devices and, over all the spectra, for a change of channel", "least_change_taken_as_resolved": "0.45 eV"}, "hole barrier": {"bar": "missed, with an error of 0.23 eV in a change of contact in spectra, against 0.20 for predicting no change, though it met the bar in devices and, over all the spectra, for a change of channel", "least_change_taken_as_resolved": "0.45 eV"}}, "failed": {"a barrier's change between two contacts, against spectra": "an error in a change of 0.23 eV, against a bar of 0.40 and 0.20 for predicting no change, though it beat that against devices"}}, "limits": "This is an ideal, clean and static contact to an undoped sheet, unlike a metal that is evaporated straight onto one. The free sheet's edges are moved rigidly, which leaves out the contact's screening of the gap and the mixing of their states. Barriers read from transistors can be far lower. Only pure Fe, Co and Ni have spin, and no charge density wave is looked for, though a contact's free top layer can relax into one. The sheet can shift one thin slab's work function by up to about 0.3 eV.", "notes": ["its edges are moved with the potential at its middle, so once carriers enter a band that lies on one side, the barriers can be off by about 0.3 eV"], "caution": "Some of these results are doubtful; see the notes after them.", "definitions": "The electron barrier is the sheet's conduction edge less the Fermi level, and the hole barrier the Fermi level less its valence edge. The spacing is between the two facing planes of atoms. The work of separation parts the two without letting either relax.", "free_sheet": {"structure": "α", "lattice_A": [4.028, 4.028], "ionisation_energy_eV": 5.498, "electron_affinity_eV": 3.96}, "values": {"electron_barrier_eV": 0.178, "hole_barrier_eV": 1.359, "work_function_of_slab_underside_eV": 4.053, "vacuum_level_change_on_adding_sheet_eV": 1.46, "rigid_work_of_separation_J_per_m2": 0.419, "spacing_between_outer_planes_A": 3.159}, "cells": [{"contact_thickness": "4 planes", "contact_strains": [0.0277, -0.0111], "area_A2": 168.6, "weight": 0.5, "values": {"electron_barrier_eV": 0.096, "hole_barrier_eV": 1.442, "work_function_of_slab_underside_eV": 3.98, "vacuum_level_change_on_adding_sheet_eV": 1.451, "rigid_work_of_separation_J_per_m2": 0.418, "spacing_between_outer_planes_A": 3.161}, "largest_force_eV_per_A": 0.013, "structure_from_learned_potential": {"cell_A": [[0.0, 13.953, 0.0], [-12.083, -6.976, 0.0], [0.0, 0.0, 31.064]], "symbols": ["Se", "In", "Se", "In", "Se", "Se", "In", "Se", "In", "Se", "Se", "In", "Se", "In", "Se", "Se", "In", "Se", "In", "Se", "Se", "In", "Se", "In", "Se", "Se", "In", "Se", "In", "Se", "Se", "In", "Se", "In", "Se", "Se", "In", "Se", "In", "Se", "Se", "In", "Se", "In", "Se", "Se", "In", "Se", "In", "Se", "Se", "In", "Se", "In", "Se", "Se", "In", "Se", "In", "Se", "Zr", "Zr", "Zr", "Zr", "Zr", "Zr", "Zr", "Zr", "Zr", "Zr", "Zr", "Zr", "Zr", "Zr", "Zr", "C", "C", "C", "C", "C", "C", "C", "C", "C", "C", "C", "C", "C", "C", "C", "Zr", "Zr", "Zr", "Zr", "Zr", "Zr", "Zr", "Zr", "Zr", "Zr", "Zr", "Zr", "Zr", "Zr", "Zr", "C", "C", "C", "C", "C", "C", "C", "C", "C", "C", "C", "C", "C", "C", "C", "Zr", "Zr", "Zr", "Zr", "Zr", "Zr", "Zr", "Zr", "Zr", "Zr", "Zr", "Zr", "Zr", "Zr", "Zr", "C", "C", "C", "C", "C", "C", "C", "C", "C", "C", "C", "C", "C", "C", "C", "Zr", "Zr", "Zr", "Zr", "Zr", "Zr", "Zr", "Zr", "Zr", "Zr", "Zr", "Zr", "Zr", "Zr", "Zr", "C", "C", "C", "C", "C", "C", "C", "C", "C", "C", "C", "C", "C", "C", "C"], "positions_A": [[-10.138, 7.491, 17.231], [-10.075, 9.845, 18.391], [-10.029, 9.886, 20.889], [-8.004, 8.714, 22.643], [-10.026, 7.593, 23.977], [-6.151, 7.478, 17.196], [-6.045, 9.811, 18.449], [-5.992, 9.868, 20.947], [-3.975, 8.718, 22.705], [-6.005, 7.547, 23.959], [-7.999, 11.0, 17.141], [-8.002, 13.29, 18.428], [-8.003, 13.379, 20.924], [-6.012, 12.202, 22.654], [-8.038, 11.04, 23.918], [-10.032, 14.437, 17.197], [-10.081, 16.729, 18.555], [-10.05, 16.84, 21.049], [-8.035, 15.695, 22.696], [-10.028, 14.476, 23.97], [-3.964, 10.95, 17.253], [-3.984, 13.295, 18.506], [-3.97, 13.343, 21.002], [-1.98, 12.204, 22.783], [-4.024, 11.038, 24.009], [-5.953, 14.454, 17.195], [-6.07, 16.785, 18.446], [-6.029, 16.846, 20.944], [-4.006, 15.688, 22.643], [-6.01, 14.525, 23.957], [-8.143, 17.927, 17.251], [-8.13, 20.27, 18.502], [-8.05, 20.321, 20.997], [-5.999, 19.18, 22.65], [-7.989, 18.014, 24.004], [-0.014, 10.904, 17.334], [-0.017, 13.289, 18.555], [0.03, 13.325, 21.05], [2.054, 12.205, 22.777], [0.038, 11.031, 24.064], [-1.972, 14.467, 17.231], [-2.038, 16.822, 18.391], [-1.992, 16.863, 20.888], [0.036, 15.681, 22.644], [-1.986, 14.57, 23.98], [-4.109, 17.978, 17.142], [-4.109, 20.266, 18.43], [-4.017, 20.357, 20.926], [-1.977, 19.174, 22.581], [-3.977, 18.016, 23.918], [-0.012, 18.004, 17.13], [-0.013, 20.28, 18.414], [0.03, 20.375, 20.91], [2.048, 19.174, 22.578], [0.035, 18.018, 23.888], [-2.073, 21.415, 17.2], [-2.035, 23.707, 18.56], [-1.975, 23.815, 21.054], [0.036, 22.666, 22.745], [-1.981, 21.451, 23.974], [-0.002, -0.005, 13.945], [-0.001, 4.646, 13.991], [-2.42, 2.316, 13.941], [-4.848, -0.001, 13.962], [-7.261, -2.331, 13.975], [-9.666, -4.66, 13.942], [-0.001, 9.311, 13.95], [-2.412, 6.979, 13.988], [-4.824, 4.646, 13.976], [-7.252, 2.327, 13.948], [-9.673, 0.003, 13.988], [-2.424, 11.629, 13.944], [-4.833, 9.303, 13.948], [-7.238, 6.975, 13.962], [-9.662, 4.652, 13.945], [-7.214, 4.66, 13.976], [-7.244, 9.296, 13.975], [-9.635, 6.966, 13.967], [0.007, 11.646, 13.972], [-2.409, 9.317, 13.979], [-4.798, 6.975, 13.982], [-7.273, -0.002, 13.982], [-9.677, -2.324, 13.985], [0.006, 2.306, 13.983], [-2.433, -0.011, 13.967], [-4.856, -2.316, 13.975], [-9.663, 2.34, 13.979], [0.005, 6.98, 13.99], [-2.396, 4.652, 13.985], [-4.828, 2.318, 13.976], [-9.667, 6.976, 11.667], [-9.667, -2.326, 11.667], [0.0, 2.326, 11.667], [-2.417, 0.0, 11.667], [-4.833, -2.326, 11.667], [-7.25, 9.302, 11.667], [-9.667, 2.326, 11.667], [0.0, 6.976, 11.667], [-2.417, 4.651, 11.667], [-4.833, 2.326, 11.667], [-7.25, 0.0, 11.667], [-12.084, 4.651, 11.667], [-2.417, 9.302, 11.667], [-4.833, 6.976, 11.667], [-7.25, 4.651, 11.667], [-4.833, 4.651, 11.701], [-4.833, 9.302, 11.701], [-7.25, 6.976, 11.701], [-9.667, 4.651, 11.701], [-12.084, 2.326, 11.701], [-2.417, 6.976, 11.701], [-4.833, 0.0, 11.701], [-7.25, -2.326, 11.701], [-9.667, -4.651, 11.701], [-12.084, 6.976, 11.701], [-2.417, 11.627, 11.701], [-7.25, 2.326, 11.701], [-9.667, 0.0, 11.701], [-12.084, -2.326, 11.701], [-2.417, 2.326, 11.701], [-7.25, 6.976, 9.353], [-7.25, -2.326, 9.353], [-9.667, -4.651, 9.353], [0.0, 0.0, 9.353], [-2.417, 11.627, 9.353], [-4.833, 9.302, 9.353], [-7.25, 2.326, 9.353], [-9.667, 0.0, 9.353], [0.0, 4.651, 9.353], [-2.417, 2.326, 9.353], [-4.833, 0.0, 9.353], [-9.667, 4.651, 9.353], [0.0, 9.302, 9.353], [-2.417, 6.976, 9.353], [-4.833, 4.651, 9.353], [-2.417, 4.651, 9.315], [-2.417, 9.302, 9.315], [-4.833, 6.976, 9.315], [-7.25, 4.651, 9.315], [-9.667, 2.326, 9.315], [-12.084, 0.0, 9.315], [-2.417, 0.0, 9.315], [-4.833, -2.326, 9.315], [-7.25, 9.302, 9.315], [-9.667, 6.976, 9.315], [-12.084, 4.651, 9.315], [-4.833, 2.326, 9.315], [-7.25, 0.0, 9.315], [-9.667, -2.326, 9.315], [-12.084, -4.651, 9.315], [-4.833, 6.976, 7.064], [-4.833, -2.326, 7.064], [-7.25, 9.302, 7.064], [-9.667, 6.976, 7.064], [0.0, 11.627, 7.064], [-2.417, 9.302, 7.064], [-4.833, 2.326, 7.064], [-7.25, 0.0, 7.064], [-9.667, -2.326, 7.064], [0.0, 2.326, 7.064], [-2.417, 0.0, 7.064], [-7.25, 4.651, 7.064], [-9.667, 2.326, 7.064], [0.0, 6.976, 7.064], [-2.417, 4.651, 7.064], [0.0, 4.651, 7.0], [0.0, 9.302, 7.0], [-2.417, 6.976, 7.0], [-4.833, 4.651, 7.0], [-7.25, 2.326, 7.0], [-9.667, 0.0, 7.0], [0.0, 0.0, 7.0], [-2.417, 11.627, 7.0], [-4.833, 9.302, 7.0], [-7.25, 6.976, 7.0], [-9.667, 4.651, 7.0], [-2.417, 2.326, 7.0], [-4.833, 0.0, 7.0], [-7.25, -2.326, 7.0], [-9.667, -4.651, 7.0]]}, "structure_after_dft": {"cell_A": [[0.0, 13.953, 0.0], [-12.083, -6.976, 0.0], [0.0, 0.0, 31.064]], "symbols": ["Se", "In", "Se", "In", "Se", "Se", "In", "Se", "In", "Se", "Se", "In", "Se", "In", "Se", "Se", "In", "Se", "In", "Se", "Se", "In", "Se", "In", "Se", "Se", "In", "Se", "In", "Se", "Se", "In", "Se", "In", "Se", "Se", "In", "Se", "In", "Se", "Se", "In", "Se", "In", "Se", "Se", "In", "Se", "In", "Se", "Se", "In", "Se", "In", "Se", "Se", "In", "Se", "In", "Se", "Zr", "Zr", "Zr", "Zr", "Zr", "Zr", "Zr", "Zr", "Zr", "Zr", "Zr", "Zr", "Zr", "Zr", "Zr", "C", "C", "C", "C", "C", "C", "C", "C", "C", "C", "C", "C", "C", "C", "C", "Zr", "Zr", "Zr", "Zr", "Zr", "Zr", "Zr", "Zr", "Zr", "Zr", "Zr", "Zr", "Zr", "Zr", "Zr", "C", "C", "C", "C", "C", "C", "C", "C", "C", "C", "C", "C", "C", "C", "C", "Zr", "Zr", "Zr", "Zr", "Zr", "Zr", "Zr", "Zr", "Zr", "Zr", "Zr", "Zr", "Zr", "Zr", "Zr", "C", "C", "C", "C", "C", "C", "C", "C", "C", "C", "C", "C", "C", "C", "C", "Zr", "Zr", "Zr", "Zr", "Zr", "Zr", "Zr", "Zr", "Zr", "Zr", "Zr", "Zr", "Zr", "Zr", "Zr", "C", "C", "C", "C", "C", "C", "C", "C", "C", "C", "C", "C", "C", "C", "C"], "positions_A": [[-10.098, 7.526, 17.171], [-10.06, 9.877, 18.356], [-10.038, 9.871, 20.866], [-8.017, 8.693, 22.588], [-10.042, 7.569, 23.926], [-6.11, 7.507, 17.142], [-6.038, 9.843, 18.402], [-6.003, 9.847, 20.916], [-3.992, 8.692, 22.634], [-6.017, 7.53, 23.923], [-7.994, 11.026, 17.096], [-8.002, 13.324, 18.388], [-8.012, 13.352, 20.902], [-6.022, 12.182, 22.603], [-8.046, 11.019, 23.888], [-10.028, 14.472, 17.145], [-10.058, 16.777, 18.487], [-10.058, 16.81, 20.998], [-8.045, 15.668, 22.632], [-10.044, 14.466, 23.932], [-3.96, 10.983, 17.188], [-3.984, 13.329, 18.448], [-3.982, 13.324, 20.959], [-1.993, 12.182, 22.693], [-4.027, 11.016, 23.956], [-5.962, 14.482, 17.14], [-6.035, 16.818, 18.402], [-6.04, 16.823, 20.916], [-4.019, 15.669, 22.588], [-6.02, 14.506, 23.922], [-8.111, 17.959, 17.189], [-8.089, 20.306, 18.449], [-8.06, 20.301, 20.96], [-6.014, 19.158, 22.604], [-8.01, 17.992, 23.956], [0.006, 10.952, 17.252], [0.005, 13.333, 18.48], [0.021, 13.313, 20.99], [2.041, 12.182, 22.693], [0.024, 11.014, 23.995], [-1.973, 14.502, 17.17], [-2.014, 16.852, 18.356], [-2.005, 16.847, 20.867], [0.024, 15.666, 22.579], [-1.995, 14.545, 23.926], [-4.079, 18.003, 17.098], [-4.071, 20.301, 18.39], [-4.031, 20.328, 20.904], [-1.99, 19.158, 22.541], [-3.991, 17.995, 23.889], [0.005, 18.017, 17.082], [0.005, 20.304, 18.368], [0.02, 20.342, 20.883], [2.037, 19.158, 22.54], [0.023, 17.997, 23.86], [-2.045, 21.449, 17.146], [-2.014, 23.754, 18.487], [-1.985, 23.787, 20.998], [0.024, 22.641, 22.664], [-1.993, 21.442, 23.933], [-0.0, -0.003, 13.96], [0.0, 4.643, 13.999], [-2.417, 2.316, 13.962], [-4.85, 0.002, 13.978], [-7.264, -2.331, 13.99], [-9.666, -4.661, 13.962], [-0.0, 9.315, 13.971], [-2.407, 6.984, 14.0], [-4.82, 4.645, 13.989], [-7.253, 2.33, 13.965], [-9.676, 0.008, 14.0], [-2.426, 11.63, 13.965], [-4.83, 9.306, 13.965], [-7.234, 6.978, 13.977], [-9.658, 4.654, 13.964], [-7.222, 4.659, 14.001], [-7.248, 9.295, 14.006], [-9.646, 6.963, 13.991], [0.001, 11.645, 13.994], [-2.414, 9.318, 14.006], [-4.803, 6.977, 14.008], [-7.278, 0.0, 14.008], [-9.682, -2.331, 14.014], [0.001, 2.305, 14.006], [-2.436, -0.013, 13.991], [-4.86, -2.318, 14.001], [-9.668, 2.342, 14.006], [0.001, 6.983, 14.017], [-2.4, 4.646, 14.014], [-4.834, 2.319, 14.006], [-9.667, 6.976, 11.692], [-9.667, -2.326, 11.692], [0.0, 2.326, 11.692], [-2.417, 0.0, 11.692], [-4.833, -2.326, 11.692], [-7.25, 9.302, 11.692], [-9.667, 2.326, 11.692], [0.0, 6.976, 11.692], [-2.417, 4.651, 11.692], [-4.833, 2.326, 11.692], [-7.25, 0.0, 11.692], [-12.084, 4.651, 11.692], [-2.417, 9.302, 11.692], [-4.833, 6.976, 11.692], [-7.25, 4.651, 11.692], [-4.833, 4.651, 11.716], [-4.833, 9.302, 11.716], [-7.25, 6.976, 11.716], [-9.667, 4.651, 11.716], [-12.084, 2.326, 11.716], [-2.417, 6.976, 11.716], [-4.833, 0.0, 11.716], [-7.25, -2.326, 11.716], [-9.667, -4.651, 11.716], [-12.084, 6.976, 11.716], [-2.417, 11.627, 11.716], [-7.25, 2.326, 11.716], [-9.667, 0.0, 11.716], [-12.084, -2.326, 11.716], [-2.417, 2.326, 11.716], [-7.25, 6.976, 9.374], [-7.25, -2.326, 9.374], [-9.667, -4.651, 9.374], [0.0, 0.0, 9.374], [-2.417, 11.627, 9.374], [-4.833, 9.302, 9.374], [-7.25, 2.326, 9.374], [-9.667, 0.0, 9.374], [0.0, 4.651, 9.374], [-2.417, 2.326, 9.374], [-4.833, 0.0, 9.374], [-9.667, 4.651, 9.374], [0.0, 9.302, 9.374], [-2.417, 6.976, 9.374], [-4.833, 4.651, 9.374], [-2.417, 4.651, 9.345], [-2.417, 9.302, 9.345], [-4.833, 6.976, 9.345], [-7.25, 4.651, 9.345], [-9.667, 2.326, 9.345], [-12.084, 0.0, 9.345], [-2.417, 0.0, 9.345], [-4.833, -2.326, 9.345], [-7.25, 9.302, 9.345], [-9.667, 6.976, 9.345], [-12.084, 4.651, 9.345], [-4.833, 2.326, 9.345], [-7.25, 0.0, 9.345], [-9.667, -2.326, 9.345], [-12.084, -4.651, 9.345], [-4.833, 6.976, 7.1], [-4.833, -2.326, 7.1], [-7.25, 9.302, 7.1], [-9.667, 6.976, 7.1], [0.0, 11.627, 7.1], [-2.417, 9.302, 7.1], [-4.833, 2.326, 7.1], [-7.25, 0.0, 7.1], [-9.667, -2.326, 7.1], [0.0, 2.326, 7.1], [-2.417, 0.0, 7.1], [-7.25, 4.651, 7.1], [-9.667, 2.326, 7.1], [0.0, 6.976, 7.1], [-2.417, 4.651, 7.1], [0.0, 4.651, 7.048], [0.0, 9.302, 7.048], [-2.417, 6.976, 7.048], [-4.833, 4.651, 7.048], [-7.25, 2.326, 7.048], [-9.667, 0.0, 7.048], [0.0, 0.0, 7.048], [-2.417, 11.627, 7.048], [-4.833, 9.302, 7.048], [-7.25, 6.976, 7.048], [-9.667, 4.651, 7.048], [-2.417, 2.326, 7.048], [-4.833, 0.0, 7.048], [-7.25, -2.326, 7.048], [-9.667, -4.651, 7.048]]}}, {"contact_thickness": "5 planes", "contact_strains": [0.0277, -0.0111], "area_A2": 168.6, "weight": 0.5, "values": {"electron_barrier_eV": 0.261, "hole_barrier_eV": 1.277, "work_function_of_slab_underside_eV": 4.126, "vacuum_level_change_on_adding_sheet_eV": 1.469, "rigid_work_of_separation_J_per_m2": 0.42, "spacing_between_outer_planes_A": 3.157}, "largest_force_eV_per_A": 0.008, "structure_from_learned_potential": {"cell_A": [[0.0, 13.953, 0.0], [-12.083, -6.976, 0.0], [0.0, 0.0, 33.418]], "symbols": ["Se", "In", "Se", "In", "Se", "Se", "In", "Se", "In", "Se", "Se", "In", "Se", "In", "Se", "Se", "In", "Se", "In", "Se", "Se", "In", "Se", "In", "Se", "Se", "In", "Se", "In", "Se", "Se", "In", "Se", "In", "Se", "Se", "In", "Se", "In", "Se", "Se", "In", "Se", "In", "Se", "Se", "In", "Se", "In", "Se", "Se", "In", "Se", "In", "Se", "Se", "In", "Se", "In", "Se", "Zr", "Zr", "Zr", "Zr", "Zr", "Zr", "Zr", "Zr", "Zr", "Zr", "Zr", "Zr", "Zr", "Zr", "Zr", "C", "C", "C", "C", "C", "C", "C", "C", "C", "C", "C", "C", "C", "C", "C", "Zr", "Zr", "Zr", "Zr", "Zr", "Zr", "Zr", "Zr", "Zr", "Zr", "Zr", "Zr", "Zr", "Zr", "Zr", "C", "C", "C", "C", "C", "C", "C", "C", "C", "C", "C", "C", "C", "C", "C", "Zr", "Zr", "Zr", "Zr", "Zr", "Zr", "Zr", "Zr", "Zr", "Zr", "Zr", "Zr", "Zr", "Zr", "Zr", "C", "C", "C", "C", "C", "C", "C", "C", "C", "C", "C", "C", "C", "C", "C", "Zr", "Zr", "Zr", "Zr", "Zr", "Zr", "Zr", "Zr", "Zr", "Zr", "Zr", "Zr", "Zr", "Zr", "Zr", "C", "C", "C", "C", "C", "C", "C", "C", "C", "C", "C", "C", "C", "C", "C", "Zr", "Zr", "Zr", "Zr", "Zr", "Zr", "Zr", "Zr", "Zr", "Zr", "Zr", "Zr", "Zr", "Zr", "Zr", "C", "C", "C", "C", "C", "C", "C", "C", "C", "C", "C", "C", "C", "C", "C"], "positions_A": [[-10.136, 7.5, 19.585], [-10.075, 9.853, 20.746], [-10.03, 9.891, 23.243], [-8.006, 8.718, 24.997], [-10.028, 7.598, 26.331], [-6.148, 7.486, 19.552], [-6.044, 9.818, 20.804], [-5.992, 9.874, 23.303], [-3.977, 8.723, 25.06], [-6.006, 7.552, 26.314], [-7.999, 11.007, 19.497], [-8.003, 13.297, 20.783], [-8.005, 13.384, 23.28], [-6.014, 12.208, 25.009], [-8.04, 11.045, 26.273], [-10.033, 14.446, 19.553], [-10.082, 16.738, 20.91], [-10.051, 16.845, 23.404], [-8.036, 15.7, 25.051], [-10.03, 14.481, 26.326], [-3.965, 10.959, 19.609], [-3.985, 13.303, 20.859], [-3.972, 13.349, 23.355], [-1.982, 12.209, 25.136], [-4.025, 11.044, 26.364], [-5.955, 14.462, 19.55], [-6.071, 16.793, 20.801], [-6.031, 16.851, 23.3], [-4.008, 15.693, 24.997], [-6.011, 14.53, 26.312], [-8.143, 17.935, 19.606], [-8.129, 20.279, 20.856], [-8.051, 20.327, 23.351], [-6.0, 19.185, 25.005], [-7.99, 18.019, 26.359], [-0.014, 10.913, 19.689], [-0.016, 13.298, 20.907], [0.029, 13.331, 23.403], [2.053, 12.21, 25.13], [0.036, 11.037, 26.418], [-1.973, 14.475, 19.584], [-2.038, 16.829, 20.744], [-1.993, 16.868, 23.242], [0.034, 15.686, 24.995], [-1.987, 14.575, 26.333], [-4.109, 17.984, 19.498], [-4.108, 20.274, 20.785], [-4.018, 20.362, 23.281], [-1.979, 19.179, 24.935], [-3.978, 18.02, 26.272], [-0.012, 18.011, 19.485], [-0.013, 20.287, 20.769], [0.029, 20.38, 23.265], [2.046, 19.18, 24.934], [0.034, 18.022, 26.242], [-2.072, 21.423, 19.556], [-2.034, 23.716, 20.914], [-1.976, 23.82, 23.409], [0.035, 22.671, 25.101], [-1.983, 21.456, 26.33], [-0.003, -0.004, 16.297], [-0.001, 4.646, 16.343], [-2.42, 2.317, 16.294], [-4.848, -0.001, 16.314], [-7.262, -2.331, 16.327], [-9.666, -4.66, 16.294], [-0.002, 9.309, 16.302], [-2.412, 6.979, 16.34], [-4.825, 4.646, 16.328], [-7.253, 2.326, 16.3], [-9.674, 0.003, 16.339], [-2.424, 11.628, 16.297], [-4.834, 9.302, 16.3], [-7.239, 6.975, 16.314], [-9.663, 4.652, 16.297], [-7.215, 4.66, 16.333], [-7.245, 9.296, 16.333], [-9.636, 6.965, 16.325], [0.006, 11.646, 16.329], [-2.409, 9.316, 16.336], [-4.799, 6.975, 16.34], [-7.273, -0.002, 16.34], [-9.677, -2.324, 16.342], [0.006, 2.306, 16.34], [-2.433, -0.011, 16.324], [-4.856, -2.316, 16.333], [-9.663, 2.34, 16.337], [0.005, 6.98, 16.348], [-2.396, 4.652, 16.343], [-4.828, 2.318, 16.333], [-9.667, 6.976, 14.02], [-9.667, -2.326, 14.02], [0.0, 2.326, 14.02], [-2.417, 0.0, 14.02], [-4.833, -2.326, 14.02], [-7.25, 9.302, 14.02], [-9.667, 2.326, 14.02], [0.0, 6.976, 14.02], [-2.417, 4.651, 14.02], [-4.833, 2.326, 14.02], [-7.25, 0.0, 14.02], [-12.084, 4.651, 14.02], [-2.417, 9.302, 14.02], [-4.833, 6.976, 14.02], [-7.25, 4.651, 14.02], [-4.833, 4.651, 14.056], [-4.833, 9.302, 14.056], [-7.25, 6.976, 14.056], [-9.667, 4.651, 14.056], [-12.084, 2.326, 14.056], [-2.417, 6.976, 14.056], [-4.833, 0.0, 14.056], [-7.25, -2.326, 14.056], [-9.667, -4.651, 14.056], [-12.084, 6.976, 14.056], [-2.417, 11.627, 14.056], [-7.25, 2.326, 14.056], [-9.667, 0.0, 14.056], [-12.084, -2.326, 14.056], [-2.417, 2.326, 14.056], [-7.25, 6.976, 11.684], [-7.25, -2.326, 11.684], [-9.667, -4.651, 11.684], [0.0, 0.0, 11.684], [-2.417, 11.627, 11.684], [-4.833, 9.302, 11.684], [-7.25, 2.326, 11.684], [-9.667, 0.0, 11.684], [0.0, 4.651, 11.684], [-2.417, 2.326, 11.684], [-4.833, 0.0, 11.684], [-9.667, 4.651, 11.684], [0.0, 9.302, 11.684], [-2.417, 6.976, 11.684], [-4.833, 4.651, 11.684], [-2.417, 4.651, 11.679], [-2.417, 9.302, 11.679], [-4.833, 6.976, 11.679], [-7.25, 4.651, 11.679], [-9.667, 2.326, 11.679], [-12.084, 0.0, 11.679], [-2.417, 0.0, 11.679], [-4.833, -2.326, 11.679], [-7.25, 9.302, 11.679], [-9.667, 6.976, 11.679], [-12.084, 4.651, 11.679], [-4.833, 2.326, 11.679], [-7.25, 0.0, 11.679], [-9.667, -2.326, 11.679], [-12.084, -4.651, 11.679], [-4.833, 6.976, 9.358], [-4.833, -2.326, 9.358], [-7.25, 9.302, 9.358], [-9.667, 6.976, 9.358], [0.0, 11.627, 9.358], [-2.417, 9.302, 9.358], [-4.833, 2.326, 9.358], [-7.25, 0.0, 9.358], [-9.667, -2.326, 9.358], [0.0, 2.326, 9.358], [-2.417, 0.0, 9.358], [-7.25, 4.651, 9.358], [-9.667, 2.326, 9.358], [0.0, 6.976, 9.358], [-2.417, 4.651, 9.358], [0.0, 4.651, 9.324], [0.0, 9.302, 9.324], [-2.417, 6.976, 9.324], [-4.833, 4.651, 9.324], [-7.25, 2.326, 9.324], [-9.667, 0.0, 9.324], [0.0, 0.0, 9.324], [-2.417, 11.627, 9.324], [-4.833, 9.302, 9.324], [-7.25, 6.976, 9.324], [-9.667, 4.651, 9.324], [-2.417, 2.326, 9.324], [-4.833, 0.0, 9.324], [-7.25, -2.326, 9.324], [-9.667, -4.651, 9.324], [-2.417, 6.976, 7.071], [-2.417, 11.627, 7.071], [-4.833, 9.302, 7.071], [-7.25, 6.976, 7.071], [-9.667, 4.651, 7.071], [-12.084, 2.326, 7.071], [-2.417, 2.326, 7.071], [-4.833, 0.0, 7.071], [-7.25, -2.326, 7.071], [-9.667, -4.651, 7.071], [-12.084, 6.976, 7.071], [-4.833, 4.651, 7.071], [-7.25, 2.326, 7.071], [-9.667, 0.0, 7.071], [-12.084, -2.326, 7.071], [-9.667, -2.326, 7.0], [-9.667, 2.326, 7.0], [-12.084, 0.0, 7.0], [-2.417, 4.651, 7.0], [-4.833, 2.326, 7.0], [-7.25, 0.0, 7.0], [-9.667, 6.976, 7.0], [-12.084, 4.651, 7.0], [-2.417, 9.302, 7.0], [-4.833, 6.976, 7.0], [-7.25, 4.651, 7.0], [0.0, 2.326, 7.0], [-2.417, 0.0, 7.0], [-4.833, -2.326, 7.0], [-7.25, 9.302, 7.0]]}, "structure_after_dft": {"cell_A": [[0.0, 13.953, 0.0], [-12.083, -6.976, 0.0], [0.0, 0.0, 33.418]], "symbols": ["Se", "In", "Se", "In", "Se", "Se", "In", "Se", "In", "Se", "Se", "In", "Se", "In", "Se", "Se", "In", "Se", "In", "Se", "Se", "In", "Se", "In", "Se", "Se", "In", "Se", "In", "Se", "Se", "In", "Se", "In", "Se", "Se", "In", "Se", "In", "Se", "Se", "In", "Se", "In", "Se", "Se", "In", "Se", "In", "Se", "Se", "In", "Se", "In", "Se", "Se", "In", "Se", "In", "Se", "Zr", "Zr", "Zr", "Zr", "Zr", "Zr", "Zr", "Zr", "Zr", "Zr", "Zr", "Zr", "Zr", "Zr", "Zr", "C", "C", "C", "C", "C", "C", "C", "C", "C", "C", "C", "C", "C", "C", "C", "Zr", "Zr", "Zr", "Zr", "Zr", "Zr", "Zr", "Zr", "Zr", "Zr", "Zr", "Zr", "Zr", "Zr", "Zr", "C", "C", "C", "C", "C", "C", "C", "C", "C", "C", "C", "C", "C", "C", "C", "Zr", "Zr", "Zr", "Zr", "Zr", "Zr", "Zr", "Zr", "Zr", "Zr", "Zr", "Zr", "Zr", "Zr", "Zr", "C", "C", "C", "C", "C", "C", "C", "C", "C", "C", "C", "C", "C", "C", "C", "Zr", "Zr", "Zr", "Zr", "Zr", "Zr", "Zr", "Zr", "Zr", "Zr", "Zr", "Zr", "Zr", "Zr", "Zr", "C", "C", "C", "C", "C", "C", "C", "C", "C", "C", "C", "C", "C", "C", "C", "Zr", "Zr", "Zr", "Zr", "Zr", "Zr", "Zr", "Zr", "Zr", "Zr", "Zr", "Zr", "Zr", "Zr", "Zr", "C", "C", "C", "C", "C", "C", "C", "C", "C", "C", "C", "C", "C", "C", "C"], "positions_A": [[-10.092, 7.547, 19.515], [-10.053, 9.895, 20.704], [-10.042, 9.872, 23.215], [-8.024, 8.688, 24.935], [-10.049, 7.563, 26.269], [-6.104, 7.524, 19.488], [-6.029, 9.86, 20.746], [-6.007, 9.847, 23.26], [-3.998, 8.687, 24.977], [-6.023, 7.526, 26.268], [-7.987, 11.044, 19.446], [-7.995, 13.342, 20.735], [-8.016, 13.35, 23.25], [-6.027, 12.177, 24.949], [-8.05, 11.014, 26.236], [-10.024, 14.488, 19.495], [-10.055, 16.795, 20.832], [-10.061, 16.809, 23.342], [-8.049, 15.663, 24.977], [-10.049, 14.464, 26.279], [-3.952, 11.001, 19.531], [-3.976, 13.347, 20.791], [-3.986, 13.325, 23.302], [-1.999, 12.177, 25.033], [-4.032, 11.012, 26.299], [-5.957, 14.5, 19.487], [-6.033, 16.835, 20.748], [-6.043, 16.823, 23.262], [-4.024, 15.665, 24.935], [-6.024, 14.502, 26.267], [-8.108, 17.976, 19.534], [-8.085, 20.324, 20.792], [-8.063, 20.301, 23.303], [-6.02, 19.154, 24.951], [-8.016, 17.988, 26.3], [0.012, 10.968, 19.596], [0.011, 13.351, 20.82], [0.017, 13.314, 23.329], [2.035, 12.177, 25.034], [0.018, 11.011, 26.336], [-1.968, 14.523, 19.514], [-2.009, 16.871, 20.704], [-2.009, 16.848, 23.215], [0.018, 15.663, 24.923], [-1.999, 14.539, 26.269], [-4.076, 18.02, 19.447], [-4.067, 20.319, 20.737], [-4.034, 20.326, 23.251], [-1.996, 19.154, 24.894], [-3.998, 17.99, 26.237], [0.01, 18.034, 19.433], [0.01, 20.322, 20.718], [0.016, 20.339, 23.234], [2.032, 19.154, 24.893], [0.018, 17.991, 26.21], [-2.04, 21.465, 19.495], [-2.007, 23.772, 20.831], [-1.988, 23.786, 23.341], [0.018, 22.636, 25.009], [-1.999, 21.441, 26.279], [-0.001, -0.004, 16.31], [-0.0, 4.643, 16.349], [-2.418, 2.315, 16.313], [-4.85, 0.002, 16.328], [-7.265, -2.331, 16.339], [-9.667, -4.662, 16.313], [-0.001, 9.316, 16.321], [-2.408, 6.984, 16.349], [-4.82, 4.646, 16.339], [-7.254, 2.33, 16.316], [-9.676, 0.008, 16.35], [-2.427, 11.63, 16.315], [-4.831, 9.306, 16.315], [-7.235, 6.978, 16.327], [-9.658, 4.654, 16.314], [-7.222, 4.659, 16.352], [-7.248, 9.295, 16.358], [-9.646, 6.962, 16.342], [0.001, 11.644, 16.345], [-2.414, 9.317, 16.359], [-4.803, 6.976, 16.359], [-7.277, -0.0, 16.359], [-9.681, -2.33, 16.366], [0.002, 2.305, 16.359], [-2.435, -0.014, 16.342], [-4.859, -2.318, 16.353], [-9.667, 2.341, 16.359], [0.002, 6.982, 16.368], [-2.399, 4.646, 16.365], [-4.833, 2.32, 16.358], [-9.667, 6.976, 14.041], [-9.667, -2.326, 14.041], [0.0, 2.326, 14.041], [-2.417, 0.0, 14.041], [-4.833, -2.326, 14.041], [-7.25, 9.302, 14.041], [-9.667, 2.326, 14.041], [0.0, 6.976, 14.041], [-2.417, 4.651, 14.041], [-4.833, 2.326, 14.041], [-7.25, 0.0, 14.041], [-12.084, 4.651, 14.041], [-2.417, 9.302, 14.041], [-4.833, 6.976, 14.041], [-7.25, 4.651, 14.041], [-4.833, 4.651, 14.073], [-4.833, 9.302, 14.073], [-7.25, 6.976, 14.073], [-9.667, 4.651, 14.073], [-12.084, 2.326, 14.073], [-2.417, 6.976, 14.073], [-4.833, 0.0, 14.073], [-7.25, -2.326, 14.073], [-9.667, -4.651, 14.073], [-12.084, 6.976, 14.073], [-2.417, 11.627, 14.073], [-7.25, 2.326, 14.073], [-9.667, 0.0, 14.073], [-12.084, -2.326, 14.073], [-2.417, 2.326, 14.073], [-7.25, 6.976, 11.711], [-7.25, -2.326, 11.711], [-9.667, -4.651, 11.711], [0.0, 0.0, 11.711], [-2.417, 11.627, 11.711], [-4.833, 9.302, 11.711], [-7.25, 2.326, 11.711], [-9.667, 0.0, 11.711], [0.0, 4.651, 11.711], [-2.417, 2.326, 11.711], [-4.833, 0.0, 11.711], [-9.667, 4.651, 11.711], [0.0, 9.302, 11.711], [-2.417, 6.976, 11.711], [-4.833, 4.651, 11.711], [-2.417, 4.651, 11.707], [-2.417, 9.302, 11.707], [-4.833, 6.976, 11.707], [-7.25, 4.651, 11.707], [-9.667, 2.326, 11.707], [-12.084, 0.0, 11.707], [-2.417, 0.0, 11.707], [-4.833, -2.326, 11.707], [-7.25, 9.302, 11.707], [-9.667, 6.976, 11.707], [-12.084, 4.651, 11.707], [-4.833, 2.326, 11.707], [-7.25, 0.0, 11.707], [-9.667, -2.326, 11.707], [-12.084, -4.651, 11.707], [-4.833, 6.976, 9.38], [-4.833, -2.326, 9.38], [-7.25, 9.302, 9.38], [-9.667, 6.976, 9.38], [0.0, 11.627, 9.38], [-2.417, 9.302, 9.38], [-4.833, 2.326, 9.38], [-7.25, 0.0, 9.38], [-9.667, -2.326, 9.38], [0.0, 2.326, 9.38], [-2.417, 0.0, 9.38], [-7.25, 4.651, 9.38], [-9.667, 2.326, 9.38], [0.0, 6.976, 9.38], [-2.417, 4.651, 9.38], [0.0, 4.651, 9.345], [0.0, 9.302, 9.345], [-2.417, 6.976, 9.345], [-4.833, 4.651, 9.345], [-7.25, 2.326, 9.345], [-9.667, 0.0, 9.345], [0.0, 0.0, 9.345], [-2.417, 11.627, 9.345], [-4.833, 9.302, 9.345], [-7.25, 6.976, 9.345], [-9.667, 4.651, 9.345], [-2.417, 2.326, 9.345], [-4.833, 0.0, 9.345], [-7.25, -2.326, 9.345], [-9.667, -4.651, 9.345], [-2.417, 6.976, 7.105], [-2.417, 11.627, 7.105], [-4.833, 9.302, 7.105], [-7.25, 6.976, 7.105], [-9.667, 4.651, 7.105], [-12.084, 2.326, 7.105], [-2.417, 2.326, 7.105], [-4.833, 0.0, 7.105], [-7.25, -2.326, 7.105], [-9.667, -4.651, 7.105], [-12.084, 6.976, 7.105], [-4.833, 4.651, 7.105], [-7.25, 2.326, 7.105], [-9.667, 0.0, 7.105], [-12.084, -2.326, 7.105], [-9.667, -2.326, 7.05], [-9.667, 2.326, 7.05], [-12.084, 0.0, 7.05], [-2.417, 4.651, 7.05], [-4.833, 2.326, 7.05], [-7.25, 0.0, 7.05], [-9.667, 6.976, 7.05], [-12.084, 4.651, 7.05], [-2.417, 9.302, 7.05], [-4.833, 6.976, 7.05], [-7.25, 4.651, 7.05], [0.0, 2.326, 7.05], [-2.417, 0.0, 7.05], [-4.833, -2.326, 7.05], [-7.25, 9.302, 7.05]]}}], "notes_on_the_results": {"notes": ["the sheet is polar, so its ionisation energy and affinity are those of the side that faces the contact; on the free sheet's far side the vacuum level differs from that side's by +1.36 eV, in r²SCAN", "in the slab's own method the sheet's conduction edge lies at +0.01 eV from the Fermi level, so with 0.1 eV of smearing electrons enter that band and hold the Fermi level there; the electron barrier uses HSE06's edge with its spin–orbit shift, which lies at +0.17 eV from that one", "some of the sheet's atoms lie about a bond's length from the contact's, so mixed states may lie in its gap"]}, "run_times": ["starting structure from the learned potential PET-MAD, 2 runs (180 to 210 atoms): 81 to 155 s each on 16 vCPUs (AMD EPYC).", "r²SCAN+rVV10 relaxation in our DFT code, 2 runs (180 to 210 atoms): 1,238 to 1,266 s each on 60 vCPUs (AMD EPYC, Intel Xeon).", "r²SCAN+rVV10 single point in our DFT code, 2 runs (180 to 210 atoms): 400 to 441 s each on 60 vCPUs (AMD EPYC).", "r²SCAN+rVV10 single points on the whole and its two parts in our DFT code, 2 runs (180 to 210 atoms): 558 to 1,013 s each on 60 vCPUs (AMD EPYC, Intel Xeon)."]}